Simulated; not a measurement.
{"formula": "CuAl3As2Se2", "space_group": "P-4m2", "property": "point defect", "of": {"defect": "C on As's site"}, "method": {"name": "HSE06 supercell at one k-point, with the atoms held where r²SCAN left them after a search in PBEsol, and corrected for its size", "program": "VASP 6.6.1, with our DFT code for the band gap and the permittivities, and pydefect 0.10.1 for the correction", "known_error": "Only two deep acceptors' levels were checked, which were 0.06 and 0.13 eV deeper than measured."}, "notes": ["Charges from +1 to −1 were calculated, in a supercell of 64 atoms whose images lie 11.2 Å apart. There, at one mean-value k-point, away from Γ, VASP relaxed seven defect structures with PBEsol, and then, with r²SCAN, the best at each charge that the defect held. A relaxation stops, often at its first step in the second functional, once it is predicted to gain under 4 meV more in the first or 8 meV in the second, and that gain is counted. One that runs out of steps may have up to 50 meV left. The size correction (after Kumagai and Oba) uses a static permittivity of 9.4 to 9.7 by axis.", "Only the nearest neighbours are listed, so longer bonds may be left out.", "A shallow level's depth isn't the hybrid's own, since the model takes its mass and permittivity from the study in r²SCAN.", "The remaining notes are on the crystal's structure and ground state.", "r²SCAN puts Cu's and Ag's filled d levels too high, so such a compound's gap is typically 0.6 to 1.1 eV too narrow, and can close."], "caution": "Some of these results are doubtful; see the notes after them.", "values": {"host_band_gap_eV": 2.03, "stable_charges": [0, -1], "transition_levels": [{"charges": "0/-1", "above_valence_band_eV": 0.14, "below_conduction_band_eV": 1.89, "kind": "shallow acceptor"}]}, "structure": {"cell": {"a": 3.972, "c": 11.271}, "sites": [["Cu", "1a", 0, 0, 0], ["Al", "1d", 0, 0, 0.5], ["Al", "2f", 0.5, 0.5, 0.2469], ["As", "2g", 0, 0.5, 0.3728], ["Se", "2g", 0, 0.5, 0.8779]], "relaxed_in": "r²SCAN", "starting_structure": "a calculated one, made by putting other elements into a structure from the Materials Project or the Crystallography Open Database and relaxing it with the learned potential PET-OMat"}, "ground_state": {"method": "r²SCAN", "program": "our DFT code", "energy_above_hull_meV_per_atom": 10, "magnetic_order": "none"}, "notes_on_the_results": {"notes": ["VASP then ran HSE06 on two of the defect's structures and on the perfect cell, with the atoms held. Those are the states that were stable in r²SCAN or might become so, and the hybrid hasn't tested any other charge. The valence-band top is the perfect cell's highest level, moved by r²SCAN's step from its k-point to the true top, and the gap of 2.0 eV is HSE06's by our DFT code.", "As the Fermi level rises through the gap, the defect's charge goes from 0 to −1. (0/−1) is shallow: no deeper state of its hole was found, and a hydrogen-like model with a calculated band mass of 0.93 free-electron masses binds it by roughly 0.14 eV. No positive state was found to be stable in the gap.", "Counting from the valence-band top, the study from r²SCAN's energies, in the same gap, has (0/−1) shallow, about 0.14 eV from the valence-band top by a hydrogen-like model.", "At a charge of −1, it has 4 Al at 2.01 Å, where As had 4 Al at 2.45 Å.", "In HSE06 some of the charge is in a band at a charge of 0, so that state is left out.", "These further numbers aren't settled. A state at a charge of 0 isn't counted, since some of the charge is in a band. If it is counted, then by HSE06's own states, at 0 and −1, (0/−1) lies 0.19 eV above the valence-band top. The energy of so spread a hole depends on the cell. At its one k-point, the perfect crystal's highest filled level lies 0.07 eV below the valence-band top, and the hole gains up to 0.09 eV by exchange with itself."]}, "run_times": {"this_property": ["Our DFT code, r²SCAN single point (8 atoms, 50 k-points): 8 s on 4 vCPUs (AMD EPYC).", "Our DFT code, HSE06 single point with band energies (8 atoms, 147 k-points, bands at 3 k-points): 88 s on 16 vCPUs (AMD EPYC).", "Our DFT code, r²SCAN single point with band energies (8 atoms, 150 k-points, bands at 4 k-points): 13 s on 4 vCPUs (AMD EPYC).", "Our DFT code, r²SCAN DFPT Γ-point phonons, permittivity and Born charges with their ground state (8 atoms, 128 k-points, further k-points of its own for the field's response): 41 s on 16 vCPUs (AMD EPYC).", "pydefect, finite-size charge corrections, 7 runs: 2 to 3 s each on 4 vCPUs (AMD EPYC), summing to 15 s.", "Its runs, timed or not, include those on the perfect crystal, and the semilocal search for the defect's structures."]}}